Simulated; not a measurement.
{"material": "PdBi₂ on ZnO(000-1)", "family": "contacts to zinc oxide and gallium oxide", "design": {"semiconductor": "ZnO", "face": "(000-1)", "contact": "PdBi2"}, "name": "PdBi₂ on ZnO(000-1)", "semiconductor": "ZnO", "semiconductor_face": "(000-1)", "contact": "PdBi2", "contact_structure": "relaxed from COD 9012855", "contact_space_group": "C2/m", "spin": "none, so any magnetic order is left out", "terminating_element": null, "segregated_element": null, "method": "Periodic cells of alternating semiconductor and contact, each with two interfaces and its own orientation of the contact, which takes the strain. The learned potential PET-MAD chose each cell's endings and arrangement. Our DFT code then relaxed all but the semiconductor's middle in r²SCAN (PAW, 480 eV). A barrier joins r²SCAN's Fermi level to the bulk's HSE06 band edges through the electrostatic potential in that middle, with spin–orbit coupling in the valence edge. It is the named face's, and the interface energy is the mean of that face's and the opposite one's. The interface energy is against the bulk semiconductor and the strained contact, whose strain energy is the learned potential's, at the chemical potentials given, which are in the middle of any range that is left free, and against the pure element for any added atoms. That with no reservoir has each cell at the potentials that favour it least, of those that the two crystals allow. A relaxation has settled once its forces are under 0.12 eV/Å and the next step promises under 0.03 eV, or once they are under 0.35 eV/Å and two steps have gained under 0.03 eV.", "check_against_measurements": {"summary": "This method failed its comparison with measurements on such contacts. Against published electron barriers of 28 contacts on ZnO and β-Ga₂O₃, it was 0.57 eV off (root mean square), and 0.28 eV too low on average. The difference between two contacts was 0.75 eV off, which is worse than the 0.25 eV of predicting none, as it makes barriers vary with the metal far more than measured ones do. Compounds and interface energies are unchecked. That comparison came before the search was made to favour stoichiometric faces, and a rerun of most of its cases was still worse than predicting none. The calculated gaps of ZnO and β-Ga₂O₃ are only 2.50 and 4.19 eV, against a measured 3.35 (as quoted in Allen's thesis, University of Canterbury, 2008) and 4.88 (as quoted by Mock et al., Physical Review B 96, 245205, 2017), so hole barriers are probably too low. So these values are this method's, and aren't known to be a real contact's.", "properties": {}}, "notes": ["on this polar face the barrier is rough, as the potential's slope in the semiconductor's middle is followed in a straight line to the face", "every interface is clean and at 0 K; the search lets the outer 3 to 4 Å of each crystal mix, which for a reactive metal can take up most or all of the contact, as that may be only 11 Å thick", "the search is short and can miss the lowest arrangement, and the barriers have no image lowering or band bending", "the k-mesh is shifted to leave out the zone's centre, so states at a band's very edge aren't sampled; a negative barrier means that the Fermi level lies in the band, and its size is rough", "VASP supplied the band edges' small steps from the k-mesh to the true extrema, and the spin–orbit shift", "in choosing the cells, any more or less O than a stoichiometric face has was priced at whichever end of the semiconductor's range of chemical potentials favours it least", "the search could add or remove outer atoms, so the element that meets the contact needn't be the one that usually ends this face"], "electron_barrier_eV": 0.76, "hole_barrier_eV": 1.74, "hse06_band_gap_eV": 2.5, "interface_energy_J_per_m2": 1.17, "interface_energy_with_no_reservoir_J_per_m2": 1.2, "values_are": "means over the cells", "cells_without_a_result": 0, "barrier_standard_error_eV": 0.19, "barrier_standard_error_is": "from the 0.27 eV by which such a contact's cells usually scatter", "chemical_potentials_against_the_elements_eV": {"Zn": -1.64, "O": -1.64, "Pd": -0.3, "Bi": -0.15}, "cells": [{"contact_face": "(100)", "contact_strains_percent": [0.4, -1.9], "area_angstrom2": 72.7, "formula": "Bi36O72Pd18Zn72", "electron_barrier_eV": 0.82, "hole_barrier_eV": 1.68, "interface_energy_J_per_m2": 1.12, "rough_electron_barrier_at_the_opposite_face_eV": -0.56, "k_mesh": [6, 2, 1], "largest_force_eV_per_angstrom": 0.101, "relaxation_settled": true, "thickest_mixed_layer_angstrom": 0.0, "contact_atoms": 54, "contact_atoms_over_3.6_angstrom_from_the_semiconductors": 42, "structure_from_the_learned_potential": {"lattice_angstrom": [[4.858, 2.805, 0.0], [-6.478, 11.219, 0.0], [0.767, -0.797, 42.708]], "species": ["Pd", "Pd", "Pd", "Pd", "Pd", "Pd", "Bi", "Bi", "Bi", "Bi", "Bi", "Bi", "O", "O", "Zn", "Zn", "Zn", "Zn", "Zn", "O", "O", "O", "O", "Zn", "Zn", "Zn", "O", "O", "Zn", "Zn", "Zn", "Zn", "O", "O", "O", "O", "O", "Zn", "Zn", "O", "O", "O", "Zn", "Zn", "Zn", "Zn", "Zn", "Zn", "Zn", "Zn", "Zn", "Zn", "O", "O", "O", "O", "O", "O", "O", "O", "Zn", "Zn", "Zn", "Zn", "Zn", "Zn", "Zn", "Zn", "O", "O", "O", "O", "O", "O", "O", "O", "Zn", "Zn", "Zn", "Zn", "Zn", "Zn", "Zn", "Zn", "O", "O", "O", "O", "O", "O", "O", "O", "Zn", "Zn", "Zn", "Zn", "Zn", "Zn", "Zn", "Zn", "O", "O", "O", "O", "O", "O", "O", "O", "Zn", "Zn", "Zn", "Zn", "Zn", "Zn", "Zn", "Zn", "O", "O", "O", "O", "O", "O", "O", "O", "Zn", "Zn", "Zn", "Zn", "Zn", "Zn", "Zn", "Zn", "O", "O", "O", "O", "O", "O", "O", "O", "Zn", "Zn", "Zn", "Zn", "Zn", "Zn", "Zn", "Zn", "O", "O", "O", "O", "O", "O", "O", "O", "Bi", "Bi", "Bi", "Bi", "Bi", "Bi", "Pd", "Pd", "Pd", "Pd", "Pd", "Pd", "Bi", "Bi", "Bi", "Bi", "Bi", "Bi", "Bi", "Bi", "Bi", "Bi", "Bi", "Bi", "Pd", "Pd", "Pd", "Pd", "Pd", "Pd", "Bi", "Bi", "Bi", "Bi", "Bi", "Bi", "Bi", "Bi", "Bi", "Bi", "Bi", "Bi"], "cartesian_positions_angstrom": [[-1.081, 7.477, -15.382], [1.088, 3.715, -15.381], [-3.252, 11.198, -15.36], [-3.891, 8.364, -14.985], [0.448, 0.846, -14.984], [-1.69, 4.621, -14.889], [0.755, 6.03, -13.696], [3.026, 2.345, -13.725], [-1.306, 9.843, -13.728], [-4.776, 10.322, -13.112], [-2.616, 6.693, -13.161], [-0.363, 2.783, -13.156], [-1.677, 12.132, -10.141], [1.646, 6.57, -10.098], [1.602, 2.822, -10.859], [-1.623, 8.408, -10.855], [-3.284, 11.205, -10.811], [-1.634, 14.02, -10.656], [-0.022, 11.225, -10.655], [1.596, 0.969, -10.127], [3.214, 3.738, -10.139], [-3.23, 9.33, -10.126], [-0.022, 9.346, -10.14], [3.273, 5.638, -10.563], [1.653, 8.446, -10.565], [0.042, 5.644, -10.816], [-1.55, 6.568, -10.07], [0.043, 3.806, -10.071], [3.227, 3.734, -8.1], [1.617, 0.95, -8.117], [-3.232, 9.35, -8.116], [-0.016, 9.353, -8.1], [-3.256, 11.217, -7.526], [-1.622, 14.023, -7.548], [-0.008, 11.229, -7.545], [1.623, 8.437, -7.536], [3.254, 5.612, -7.534], [-1.59, 6.564, -8.074], [0.026, 3.766, -8.074], [0.015, 5.626, -7.481], [-1.622, 8.431, -7.502], [1.626, 2.804, -7.502], [-1.644, 12.148, -8.103], [1.622, 6.553, -8.065], [-0.004, 11.225, -5.531], [-3.244, 11.219, -5.52], [1.619, 8.425, -5.52], [-1.622, 8.424, -5.502], [3.245, 5.609, -5.52], [0.004, 5.615, -5.485], [0.0, -0.002, -5.53], [1.623, 2.802, -5.502], [-1.623, 12.156, -4.931], [1.615, 0.932, -4.923], [0.002, 9.36, -4.926], [-3.247, 9.353, -4.923], [1.632, 6.555, -4.925], [-1.621, 6.552, -4.92], [3.244, 3.742, -4.926], [0.002, 3.74, -4.92], [-1.619, 12.154, -2.929], [1.619, 0.935, -2.929], [0.0, 9.35, -2.929], [-3.239, 9.35, -2.929], [1.619, 6.545, -2.929], [-1.619, 6.545, -2.929], [3.239, 3.74, -2.929], [0.0, 3.74, -2.929], [0.0, 11.219, -2.296], [-3.239, 11.219, -2.296], [1.619, 8.415, -2.296], [-1.619, 8.415, -2.296], [3.239, 5.61, -2.296], [0.0, 5.61, -2.296], [0.0, 0.0, -2.296], [1.619, 2.805, -2.296], [0.0, 11.219, -0.316], [-3.239, 11.219, -0.316], [1.619, 8.415, -0.316], [-1.619, 8.415, -0.316], [3.239, 5.61, -0.316], [0.0, 5.61, -0.316], [0.0, 0.0, -0.316], [1.619, 2.805, -0.316], [-1.619, 12.154, 0.316], [1.619, 0.935, 0.316], [0.0, 9.35, 0.316], [-3.239, 9.35, 0.316], [1.619, 6.545, 0.316], [-1.619, 6.545, 0.316], [3.239, 3.74, 0.316], [0.0, 3.74, 0.316], [-1.619, 12.154, 2.296], [1.619, 0.935, 2.296], [0.0, 9.35, 2.296], [-3.239, 9.35, 2.296], [1.619, 6.545, 2.296], [-1.619, 6.545, 2.296], [3.239, 3.74, 2.296], [0.0, 3.74, 2.296], [0.0, 11.219, 2.929], [-3.239, 11.219, 2.929], [1.619, 8.415, 2.929], [-1.619, 8.415, 2.929], [3.239, 5.61, 2.929], [0.0, 5.61, 2.929], [0.0, 0.0, 2.929], [1.619, 2.805, 2.929], [0.015, 11.214, 4.911], [-3.243, 11.202, 4.904], [1.625, 8.426, 4.911], [-1.616, 8.414, 4.917], [3.233, 5.612, 4.911], [-0.014, 5.611, 4.904], [0.002, -0.011, 4.911], [1.598, 2.79, 4.896], [-1.618, 12.136, 5.513], [1.624, 0.926, 5.533], [0.003, 9.349, 5.55], [-3.232, 9.344, 5.566], [1.606, 6.552, 5.513], [-1.619, 6.55, 5.567], [3.224, 3.729, 5.484], [-0.003, 3.745, 5.532], [-1.628, 12.107, 7.482], [1.58, 6.553, 7.482], [3.172, 3.695, 7.446], [0.005, 9.346, 7.533], [-4.837, 12.147, 7.515], [0.011, 3.753, 7.515], [-1.603, 6.555, 7.559], [-3.217, 9.348, 7.558], [-1.642, 14.009, 8.001], [3.219, 5.59, 7.999], [-4.86, 8.416, 8.147], [1.59, 2.782, 8.172], [-3.233, 5.6, 8.149], [0.01, 5.607, 8.192], [-3.233, 11.221, 8.193], [-1.597, 8.422, 8.197], [4.729, 2.826, 9.921], [3.206, 5.474, 9.918], [-4.865, 8.49, 10.11], [-3.168, 5.557, 10.112], [-1.595, 8.422, 10.21], [0.005, 5.604, 10.209], [-3.235, 11.212, 10.209], [1.542, 2.752, 10.212], [3.176, 3.696, 10.672], [-0.119, 3.701, 10.722], [-4.946, 12.058, 10.725], [-3.226, 9.339, 10.779], [-1.612, 6.551, 10.779], [-1.615, 12.23, 10.789], [1.697, 6.5, 10.789], [0.071, 9.384, 10.803], [-1.62, 3.527, 12.679], [-3.671, 7.225, 12.735], [-5.836, 10.857, 12.682], [-0.195, 6.706, 13.545], [-2.383, 10.499, 13.544], [2.027, 3.033, 13.548], [-0.371, 1.648, 14.537], [-2.528, 5.399, 14.603], [-4.678, 9.126, 14.607], [-0.378, 9.126, 15.012], [1.787, 5.393, 15.129], [-2.524, 12.868, 15.129], [-4.841, 11.567, 16.049], [-0.497, 4.038, 16.048], [-2.648, 7.813, 16.102], [3.079, 3.641, 16.983], [0.887, 7.39, 16.953], [-1.248, 11.086, 16.955], [0.54, 2.175, 19.02], [-1.631, 5.9, 19.024], [-3.797, 9.649, 19.023], [1.98, 5.503, 19.946], [-0.174, 9.243, 19.955], [-2.334, 12.984, 19.95], [-0.328, 4.162, 20.907], [-2.488, 7.904, 20.899], [-4.649, 11.65, 20.906], [3.998, 4.176, 21.451], [1.842, 7.91, 21.453], [-0.317, 11.653, 21.455], [1.689, 2.841, 22.424], [-0.472, 6.574, 22.417], [-2.633, 10.316, 22.411], [-1.733, 3.354, 23.353], [-3.883, 7.096, 23.346], [-6.049, 10.844, 23.345], [0.542, 4.666, 25.432], [-1.611, 8.417, 25.424], [-3.766, 12.147, 25.425], [-2.897, 5.155, 26.267], [-5.106, 8.892, 26.201], [-0.76, 1.45, 26.265]]}, "structure_relaxed_in_r2scan": {"lattice_angstrom": [[4.858, 2.805, 0.0], [-6.478, 11.219, 0.0], [0.757, -0.827, 42.538]], "species": ["Pd", "Pd", "Pd", "Pd", "Pd", "Pd", "Bi", "Bi", "Bi", "Bi", "Bi", "Bi", "O", "O", "Zn", "Zn", "Zn", "Zn", "Zn", "O", "O", "O", "O", "Zn", "Zn", "Zn", "O", "O", "Zn", "Zn", "Zn", "Zn", "O", "O", "O", "O", "O", "Zn", "Zn", "O", "O", "O", "Zn", "Zn", "Zn", "Zn", "Zn", "Zn", "Zn", "Zn", "Zn", "Zn", "O", "O", "O", "O", "O", "O", "O", "O", "Zn", "Zn", "Zn", "Zn", "Zn", "Zn", "Zn", "Zn", "O", "O", "O", "O", "O", "O", "O", "O", "Zn", "Zn", "Zn", "Zn", "Zn", "Zn", "Zn", "Zn", "O", "O", "O", "O", "O", "O", "O", "O", "Zn", "Zn", "Zn", "Zn", "Zn", "Zn", "Zn", "Zn", "O", "O", "O", "O", "O", "O", "O", "O", "Zn", "Zn", "Zn", "Zn", "Zn", "Zn", "Zn", "Zn", "O", "O", "O", "O", "O", "O", "O", "O", "Zn", "Zn", "Zn", "Zn", "Zn", "Zn", "Zn", "Zn", "O", "O", "O", "O", "O", "O", "O", "O", "Zn", "Zn", "Zn", "Zn", "Zn", "Zn", "Zn", "Zn", "O", "O", "O", "O", "O", "O", "O", "O", "Bi", "Bi", "Bi", "Bi", "Bi", "Bi", "Pd", "Pd", "Pd", "Pd", "Pd", "Pd", "Bi", "Bi", "Bi", "Bi", "Bi", "Bi", "Bi", "Bi", "Bi", "Bi", "Bi", "Bi", "Pd", "Pd", "Pd", "Pd", "Pd", "Pd", "Bi", "Bi", "Bi", "Bi", "Bi", "Bi", "Bi", "Bi", "Bi", "Bi", "Bi", "Bi"], "cartesian_positions_angstrom": [[-1.034, 7.496, -15.528], [1.12, 3.771, -15.531], [-3.244, 11.22, -15.565], [-3.739, 8.464, -14.988], [0.591, 0.94, -14.994], [-1.542, 4.716, -14.831], [0.807, 6.066, -13.779], [3.131, 2.38, -13.959], [-1.236, 9.946, -13.944], [-4.741, 10.357, -13.126], [-2.474, 6.802, -13.121], [-0.206, 2.865, -13.116], [-1.717, 12.1, -10.14], [1.619, 6.547, -10.123], [1.569, 2.814, -10.863], [-1.634, 8.37, -10.865], [-3.316, 11.175, -10.843], [-1.649, 13.986, -10.676], [-0.051, 11.219, -10.685], [1.566, 0.956, -10.13], [3.196, 3.708, -10.156], [-3.248, 9.292, -10.133], [-0.048, 9.334, -10.158], [3.244, 5.609, -10.636], [1.622, 8.424, -10.635], [0.009, 5.612, -10.846], [-1.58, 6.52, -10.061], [-0.006, 3.786, -10.057], [3.204, 3.717, -8.135], [1.594, 0.935, -8.141], [-3.253, 9.329, -8.144], [-0.038, 9.334, -8.137], [-3.282, 11.195, -7.518], [-1.647, 14.004, -7.542], [-0.032, 11.208, -7.542], [1.594, 8.414, -7.531], [3.223, 5.59, -7.529], [-1.613, 6.539, -8.094], [-0.004, 3.75, -8.09], [-0.002, 5.61, -7.471], [-1.641, 8.412, -7.5], [1.604, 2.789, -7.498], [-1.671, 12.126, -8.126], [1.598, 6.534, -8.11], [-0.014, 11.216, -5.542], [-3.255, 11.21, -5.528], [1.608, 8.416, -5.533], [-1.631, 8.416, -5.514], [3.232, 5.601, -5.531], [-0.004, 5.609, -5.491], [-0.011, -0.009, -5.542], [1.614, 2.795, -5.512], [-1.633, 12.147, -4.925], [1.604, 0.923, -4.918], [-0.008, 9.35, -4.919], [-3.257, 9.342, -4.918], [1.623, 6.548, -4.916], [-1.633, 6.544, -4.915], [3.235, 3.734, -4.919], [-0.009, 3.731, -4.914], [-1.619, 12.154, -2.929], [1.619, 0.935, -2.929], [0.0, 9.35, -2.929], [-3.239, 9.35, -2.929], [1.619, 6.545, -2.929], [-1.619, 6.545, -2.929], [3.239, 3.74, -2.929], [0.0, 3.74, -2.929], [0.0, 11.219, -2.296], [-3.239, 11.219, -2.296], [1.619, 8.415, -2.296], [-1.619, 8.415, -2.296], [3.239, 5.61, -2.296], [0.0, 5.61, -2.296], [0.0, 0.0, -2.296], [1.619, 2.805, -2.296], [0.0, 11.219, -0.316], [-3.239, 11.219, -0.316], [1.619, 8.415, -0.316], [-1.619, 8.415, -0.316], [3.239, 5.61, -0.316], [0.0, 5.61, -0.316], [0.0, 0.0, -0.316], [1.619, 2.805, -0.316], [-1.619, 12.154, 0.316], [1.619, 0.935, 0.316], [0.0, 9.35, 0.316], [-3.239, 9.35, 0.316], [1.619, 6.545, 0.316], [-1.619, 6.545, 0.316], [3.239, 3.74, 0.316], [0.0, 3.74, 0.316], [-1.619, 12.154, 2.296], [1.619, 0.935, 2.296], [0.0, 9.35, 2.296], [-3.239, 9.35, 2.296], [1.619, 6.545, 2.296], [-1.619, 6.545, 2.296], [3.239, 3.74, 2.296], [0.0, 3.74, 2.296], [0.0, 11.219, 2.929], [-3.239, 11.219, 2.929], [1.619, 8.415, 2.929], [-1.619, 8.415, 2.929], [3.239, 5.61, 2.929], [0.0, 5.61, 2.929], [0.0, 0.0, 2.929], [1.619, 2.805, 2.929], [0.03, 11.223, 4.917], [-3.229, 11.21, 4.911], [1.637, 8.44, 4.916], [-1.603, 8.425, 4.925], [3.242, 5.623, 4.914], [-0.004, 5.624, 4.91], [0.013, -0.004, 4.914], [1.608, 2.798, 4.901], [-1.603, 12.143, 5.513], [1.636, 0.932, 5.528], [0.016, 9.359, 5.557], [-3.22, 9.352, 5.574], [1.617, 6.565, 5.512], [-1.608, 6.561, 5.572], [3.236, 3.738, 5.478], [0.006, 3.756, 5.526], [-1.6, 12.125, 7.486], [1.601, 6.579, 7.485], [3.193, 3.712, 7.442], [0.028, 9.366, 7.546], [-4.823, 12.156, 7.515], [0.02, 3.771, 7.512], [-1.584, 6.578, 7.572], [-3.192, 9.366, 7.574], [-1.629, 14.022, 8.012], [3.232, 5.604, 8.003], [-4.837, 8.435, 8.17], [1.605, 2.798, 8.146], [-3.211, 5.62, 8.172], [0.033, 5.624, 8.184], [-3.21, 11.243, 8.186], [-1.572, 8.442, 8.212], [4.752, 2.862, 9.937], [3.231, 5.491, 9.925], [-4.812, 8.519, 10.137], [-3.125, 5.599, 10.14], [-1.554, 8.454, 10.235], [0.047, 5.612, 10.196], [-3.215, 11.264, 10.199], [1.555, 2.77, 10.174], [3.181, 3.711, 10.688], [-0.097, 3.716, 10.69], [-4.927, 12.089, 10.692], [-3.176, 9.397, 10.764], [-1.548, 6.579, 10.772], [-1.578, 12.262, 10.826], [1.732, 6.527, 10.818], [0.118, 9.418, 10.841], [-1.621, 3.59, 12.705], [-3.719, 7.217, 12.851], [-5.77, 10.801, 12.717], [-0.302, 6.69, 13.517], [-2.448, 10.403, 13.532], [1.97, 3.005, 13.483], [-0.428, 1.612, 14.461], [-2.61, 5.357, 14.674], [-4.749, 9.082, 14.737], [-0.416, 9.098, 15.091], [1.76, 5.37, 15.055], [-2.566, 12.852, 15.04], [-4.892, 11.607, 16.031], [-0.501, 3.99, 16.021], [-2.67, 7.776, 16.146], [2.978, 3.576, 16.962], [0.776, 7.276, 16.988], [-1.43, 11.035, 16.995], [0.466, 2.133, 18.869], [-1.729, 5.815, 18.877], [-3.929, 9.575, 18.867], [1.965, 5.464, 19.967], [-0.179, 9.234, 19.933], [-2.349, 12.981, 19.958], [-0.388, 4.122, 20.783], [-2.546, 7.865, 20.719], [-4.702, 11.608, 20.753], [4.005, 4.162, 21.527], [1.831, 7.904, 21.514], [-0.325, 11.64, 21.515], [1.667, 2.811, 22.289], [-0.518, 6.564, 22.278], [-2.669, 10.276, 22.254], [-1.77, 3.342, 23.4], [-3.87, 7.083, 23.431], [-6.037, 10.834, 23.435], [0.615, 4.708, 25.098], [-1.499, 8.411, 25.108], [-3.708, 12.229, 25.105], [-2.825, 5.163, 26.163], [-5.06, 8.903, 26.068], [-0.702, 1.49, 26.157]]}}, {"contact_face": "(110)", "contact_strains_percent": [2.7, -6.5], "area_angstrom2": 72.7, "formula": "Bi24O72Pd14Zn72", "electron_barrier_eV": 0.71, "hole_barrier_eV": 1.79, "interface_energy_J_per_m2": 1.21, "rough_electron_barrier_at_the_opposite_face_eV": -0.55, "k_mesh": [4, 2, 1], "largest_force_eV_per_angstrom": 0.085, "relaxation_settled": true, "thickest_mixed_layer_angstrom": 0.0, "contact_atoms": 38, "contact_atoms_over_3.6_angstrom_from_the_semiconductors": 25, "structure_from_the_learned_potential": {"lattice_angstrom": [[3.239, 5.61, 0.0], [-8.097, 8.415, 0.0], [-1.925, 2.559, 36.999]], "species": ["Bi", "Bi", "Pd", "Pd", "Bi", "Bi", "Bi", "Pd", "Bi", "Pd", "Bi", "Bi", "Pd", "Zn", "Zn", "Zn", "Zn", "Zn", "Zn", "O", "Zn", "O", "Zn", "O", "O", "O", "O", "O", "O", "Zn", "Zn", "Zn", "Zn", "Zn", "Zn", "Zn", "Zn", "O", "O", "O", "O", "O", "O", "O", "O", "Zn", "Zn", "Zn", "Zn", "Zn", "Zn", "Zn", "Zn", "O", "O", "O", "O", "O", "O", "O", "O", "Zn", "Zn", "Zn", "Zn", "Zn", "Zn", "Zn", "Zn", "O", "O", "O", "O", "O", "O", "O", "O", "Zn", "Zn", "Zn", "Zn", "Zn", "Zn", "Zn", "Zn", "O", "O", "O", "O", "O", "O", "O", "O", "Zn", "Zn", "Zn", "Zn", "Zn", "Zn", "Zn", "Zn", "O", "O", "O", "O", "O", "O", "O", "O", "Zn", "Zn", "Zn", "Zn", "Zn", "Zn", "Zn", "Zn", "O", "O", "O", "O", "O", "O", "O", "O", "Zn", "Zn", "Zn", "Zn", "Zn", "Zn", "Zn", "Zn", "O", "O", "O", "O", "O", "O", "O", "O", "Zn", "Zn", "Zn", "Zn", "Zn", "Zn", "Zn", "Zn", "O", "O", "O", "O", "O", "O", "O", "O", "Pd", "Bi", "Pd", "Bi", "Bi", "Pd", "Bi", "Bi", "Bi", "Pd", "Pd", "Bi", "Bi", "Bi", "Bi", "Pd", "Pd", "Bi", "Bi", "Bi", "Bi", "Pd", "Pd", "Bi", "Bi"], "cartesian_positions_angstrom": [[-0.817, 8.359, -16.259], [-4.737, 13.077, -15.877], [-2.303, 11.728, -15.61], [1.683, 7.203, -15.67], [1.227, 2.321, -14.95], [-2.945, 5.818, -14.486], [-3.632, 9.406, -14.285], [-1.353, 7.825, -13.56], [0.386, 5.406, -13.61], [-0.172, 0.479, -13.464], [-5.935, 7.451, -13.148], [-1.954, 2.943, -13.254], [-1.639, 10.488, -12.817], [-1.612, 8.485, -10.976], [3.212, 5.604, -10.933], [-3.169, 11.193, -10.794], [-3.284, 5.597, -10.812], [-0.022, 5.662, -10.81], [-4.854, 8.423, -10.527], [-1.663, 6.581, -10.234], [1.63, 2.827, -10.445], [-4.805, 12.148, -10.172], [-1.615, 2.778, -10.505], [-3.233, 9.347, -10.103], [-6.511, 9.355, -10.119], [0.006, 3.785, -10.108], [1.626, 6.498, -10.084], [-3.241, 3.742, -10.076], [-4.842, 6.561, -10.019], [-1.638, 6.57, -8.215], [-4.813, 12.169, -8.138], [-3.215, 9.354, -8.106], [-3.261, 3.749, -8.095], [1.618, 6.522, -8.092], [-6.496, 9.34, -8.082], [-4.84, 6.538, -8.042], [-0.014, 3.779, -8.065], [-6.464, 11.239, -7.568], [-1.618, 2.801, -7.528], [-4.857, 8.434, -7.515], [-0.033, 5.644, -7.526], [-3.208, 5.616, -7.507], [-3.236, 11.218, -7.5], [-1.621, 8.403, -7.512], [-4.859, 14.014, -7.501], [-4.855, 8.422, -5.514], [-3.238, 11.218, -5.505], [-3.227, 5.612, -5.515], [-1.618, 8.409, -5.52], [-1.621, 2.806, -5.523], [-0.012, 5.622, -5.526], [-0.002, -0.002, -5.502], [-6.474, 11.227, -5.541], [-6.478, 9.361, -4.927], [-4.861, 12.153, -4.919], [-4.854, 6.55, -4.922], [-3.236, 9.349, -4.916], [-3.237, 3.74, -4.92], [-1.618, 6.549, -4.907], [1.615, 6.547, -4.922], [0.003, 3.745, -4.933], [-6.478, 9.35, -2.929], [-4.858, 12.154, -2.929], [-4.858, 6.545, -2.929], [-3.239, 9.35, -2.929], [-3.239, 3.74, -2.929], [-1.619, 6.545, -2.929], [1.619, 6.545, -2.929], [0.0, 3.74, -2.929], [-4.858, 8.415, -2.296], [-3.239, 11.219, -2.296], [-3.239, 5.61, -2.296], [-1.619, 8.415, -2.296], [-1.619, 2.805, -2.296], [0.0, 5.61, -2.296], [0.0, 0.0, -2.296], [-6.478, 11.219, -2.296], [-4.858, 8.415, -0.316], [-3.239, 11.219, -0.316], [-3.239, 5.61, -0.316], [-1.619, 8.415, -0.316], [-1.619, 2.805, -0.316], [0.0, 5.61, -0.316], [0.0, 0.0, -0.316], [-6.478, 11.219, -0.316], [-6.478, 9.35, 0.316], [-4.858, 12.154, 0.316], [-4.858, 6.545, 0.316], [-3.239, 9.35, 0.316], [-3.239, 3.74, 0.316], [-1.619, 6.545, 0.316], [1.619, 6.545, 0.316], [0.0, 3.74, 0.316], [-6.478, 9.35, 2.296], [-4.858, 12.154, 2.296], [-4.858, 6.545, 2.296], [-3.239, 9.35, 2.296], [-3.239, 3.74, 2.296], [-1.619, 6.545, 2.296], [1.619, 6.545, 2.296], [0.0, 3.74, 2.296], [-4.858, 8.415, 2.929], [-3.239, 11.219, 2.929], [-3.239, 5.61, 2.929], [-1.619, 8.415, 2.929], [-1.619, 2.805, 2.929], [0.0, 5.61, 2.929], [0.0, 0.0, 2.929], [-6.478, 11.219, 2.929], [-4.853, 8.411, 4.919], [-3.243, 11.217, 4.905], [-3.239, 5.597, 4.912], [-1.626, 8.413, 4.904], [-1.624, 2.8, 4.912], [-0.007, 5.608, 4.91], [0.002, -0.004, 4.899], [-6.473, 11.226, 4.908], [-6.482, 9.353, 5.519], [-4.853, 12.159, 5.548], [-4.86, 6.535, 5.526], [-3.235, 9.355, 5.544], [-3.246, 3.728, 5.541], [-1.624, 6.546, 5.532], [1.622, 6.535, 5.528], [-0.002, 3.737, 5.527], [1.64, 6.518, 7.5], [-1.641, 6.566, 7.512], [-4.864, 6.506, 7.503], [-6.5, 9.36, 7.49], [-0.002, 3.728, 7.504], [-4.833, 12.174, 7.527], [-3.276, 3.702, 7.525], [-3.213, 9.365, 7.529], [-4.866, 8.406, 8.027], [-1.621, 2.782, 8.097], [-3.236, 5.587, 8.113], [-6.46, 11.229, 8.117], [-0.005, 5.611, 8.099], [-1.643, 8.401, 8.213], [-3.244, 11.227, 8.198], [0.011, 0.011, 8.203], [-4.854, 8.41, 9.96], [-1.714, 2.803, 10.06], [-0.046, 5.612, 10.045], [-6.391, 11.212, 10.086], [-3.206, 5.483, 10.09], [-1.654, 8.428, 10.276], [-3.265, 11.222, 10.21], [-8.026, 8.444, 10.208], [-0.004, 3.701, 10.584], [-3.25, 3.69, 10.746], [-4.809, 6.546, 10.65], [-6.392, 9.37, 10.742], [-3.325, 9.356, 10.754], [-1.633, 6.49, 10.777], [1.587, 6.531, 10.755], [-4.866, 12.206, 10.844], [-4.895, 9.564, 12.521], [0.031, 3.53, 12.848], [-1.574, 6.095, 12.934], [-4.238, 6.933, 12.817], [1.204, 6.469, 12.983], [-5.299, 12.386, 13.055], [-3.25, 10.872, 14.24], [-6.927, 9.003, 14.212], [-3.006, 4.228, 14.577], [-0.384, 4.994, 15.375], [-4.412, 8.597, 15.336], [-1.872, 7.39, 15.424], [2.129, 3.822, 15.736], [-5.052, 6.578, 17.071], [-1.012, 2.604, 16.798], [-6.622, 9.726, 16.927], [-2.592, 5.244, 17.23], [-3.989, 9.646, 17.985], [0.193, 5.787, 17.997], [-4.635, 13.427, 18.698], [-0.73, 8.891, 18.693], [-5.225, 7.791, 19.755], [-1.174, 3.794, 19.433], [1.298, 2.396, 19.634], [-2.75, 6.447, 19.811]]}, "structure_relaxed_in_r2scan": {"lattice_angstrom": [[3.239, 5.61, 0.0], [-8.097, 8.415, 0.0], [-1.783, 2.695, 37.119]], "species": ["Bi", "Bi", "Pd", "Pd", "Bi", "Bi", "Bi", "Pd", "Bi", "Pd", "Bi", "Bi", "Pd", "Zn", "Zn", "Zn", "Zn", "Zn", "Zn", "O", "Zn", "O", "Zn", "O", "O", "O", "O", "O", "O", "Zn", "Zn", "Zn", "Zn", "Zn", "Zn", "Zn", "Zn", "O", "O", "O", "O", "O", "O", "O", "O", "Zn", "Zn", "Zn", "Zn", "Zn", "Zn", "Zn", "Zn", "O", "O", "O", "O", "O", "O", "O", "O", "Zn", "Zn", "Zn", "Zn", "Zn", "Zn", "Zn", "Zn", "O", "O", "O", "O", "O", "O", "O", "O", "Zn", "Zn", "Zn", "Zn", "Zn", "Zn", "Zn", "Zn", "O", "O", "O", "O", "O", "O", "O", "O", "Zn", "Zn", "Zn", "Zn", "Zn", "Zn", "Zn", "Zn", "O", "O", "O", "O", "O", "O", "O", "O", "Zn", "Zn", "Zn", "Zn", "Zn", "Zn", "Zn", "Zn", "O", "O", "O", "O", "O", "O", "O", "O", "Zn", "Zn", "Zn", "Zn", "Zn", "Zn", "Zn", "Zn", "O", "O", "O", "O", "O", "O", "O", "O", "Zn", "Zn", "Zn", "Zn", "Zn", "Zn", "Zn", "Zn", "O", "O", "O", "O", "O", "O", "O", "O", "Pd", "Bi", "Pd", "Bi", "Bi", "Pd", "Bi", "Bi", "Bi", "Pd", "Pd", "Bi", "Bi", "Bi", "Bi", "Pd", "Pd", "Bi", "Bi", "Bi", "Bi", "Pd", "Pd", "Bi", "Bi"], "cartesian_positions_angstrom": [[-0.87, 8.326, -16.322], [-4.855, 13.102, -15.776], [-2.391, 11.698, -15.583], [1.684, 7.205, -15.722], [1.27, 2.199, -15.145], [-2.972, 5.911, -14.63], [-3.661, 9.466, -14.154], [-1.359, 7.868, -13.58], [0.319, 5.528, -13.588], [-0.21, 0.572, -13.41], [-5.976, 7.396, -13.14], [-1.87, 3.011, -13.329], [-1.53, 10.505, -12.826], [-1.587, 8.488, -11.007], [3.201, 5.592, -10.922], [-3.149, 11.175, -10.854], [-3.263, 5.589, -10.798], [-0.009, 5.647, -10.802], [-4.847, 8.39, -10.565], [-1.651, 6.589, -10.229], [1.629, 2.812, -10.443], [-4.799, 12.131, -10.188], [-1.608, 2.77, -10.584], [-3.236, 9.338, -10.131], [-6.506, 9.334, -10.132], [0.008, 3.77, -10.092], [1.632, 6.499, -10.072], [-3.228, 3.73, -10.078], [-4.835, 6.537, -10.019], [-1.635, 6.573, -8.228], [-4.806, 12.16, -8.164], [-3.215, 9.35, -8.143], [-3.253, 3.742, -8.11], [1.62, 6.523, -8.099], [-6.494, 9.329, -8.104], [-4.837, 6.526, -8.057], [-0.02, 3.774, -8.075], [-6.462, 11.231, -7.568], [-1.616, 2.796, -7.509], [-4.854, 8.428, -7.518], [-0.033, 5.64, -7.516], [-3.2, 5.611, -7.499], [-3.235, 11.208, -7.496], [-1.623, 8.406, -7.508], [-4.855, 14.003, -7.499], [-4.852, 8.419, -5.525], [-3.237, 11.213, -5.512], [-3.224, 5.61, -5.519], [-1.618, 8.408, -5.528], [-1.619, 2.804, -5.519], [-0.011, 5.62, -5.528], [0.002, -0.007, -5.51], [-6.471, 11.223, -5.553], [-6.476, 9.358, -4.923], [-4.86, 12.148, -4.914], [-4.854, 6.547, -4.919], [-3.235, 9.346, -4.91], [-3.238, 3.738, -4.914], [-1.616, 6.549, -4.901], [1.619, 6.541, -4.916], [0.009, 3.741, -4.928], [-6.478, 9.35, -2.929], [-4.858, 12.154, -2.929], [-4.858, 6.545, -2.929], [-3.239, 9.35, -2.929], [-3.239, 3.74, -2.929], [-1.619, 6.545, -2.929], [1.619, 6.545, -2.929], [0.0, 3.74, -2.929], [-4.858, 8.415, -2.296], [-3.239, 11.219, -2.296], [-3.239, 5.61, -2.296], [-1.619, 8.415, -2.296], [-1.619, 2.805, -2.296], [0.0, 5.61, -2.296], [0.0, 0.0, -2.296], [-6.478, 11.219, -2.296], [-4.858, 8.415, -0.316], [-3.239, 11.219, -0.316], [-3.239, 5.61, -0.316], [-1.619, 8.415, -0.316], [-1.619, 2.805, -0.316], [0.0, 5.61, -0.316], [0.0, 0.0, -0.316], [-6.478, 11.219, -0.316], [-6.478, 9.35, 0.316], [-4.858, 12.154, 0.316], [-4.858, 6.545, 0.316], [-3.239, 9.35, 0.316], [-3.239, 3.74, 0.316], [-1.619, 6.545, 0.316], [1.619, 6.545, 0.316], [0.0, 3.74, 0.316], [-6.478, 9.35, 2.296], [-4.858, 12.154, 2.296], [-4.858, 6.545, 2.296], [-3.239, 9.35, 2.296], [-3.239, 3.74, 2.296], [-1.619, 6.545, 2.296], [1.619, 6.545, 2.296], [0.0, 3.74, 2.296], [-4.858, 8.415, 2.929], [-3.239, 11.219, 2.929], [-3.239, 5.61, 2.929], [-1.619, 8.415, 2.929], [-1.619, 2.805, 2.929], [0.0, 5.61, 2.929], [0.0, 0.0, 2.929], [-6.478, 11.219, 2.929], [-4.853, 8.411, 4.921], [-3.242, 11.216, 4.906], [-3.24, 5.594, 4.913], [-1.627, 8.412, 4.904], [-1.624, 2.797, 4.912], [-0.006, 5.605, 4.91], [0.005, -0.006, 4.9], [-6.47, 11.225, 4.909], [-6.482, 9.353, 5.516], [-4.853, 12.158, 5.545], [-4.86, 6.535, 5.518], [-3.234, 9.354, 5.538], [-3.246, 3.724, 5.533], [-1.624, 6.544, 5.521], [1.623, 6.531, 5.518], [-0.002, 3.733, 5.519], [1.637, 6.512, 7.49], [-1.644, 6.567, 7.5], [-4.866, 6.509, 7.499], [-6.499, 9.365, 7.491], [-0.005, 3.72, 7.497], [-4.836, 12.171, 7.528], [-3.28, 3.694, 7.519], [-3.214, 9.365, 7.525], [-4.866, 8.406, 8.022], [-1.625, 2.774, 8.087], [-3.237, 5.58, 8.089], [-6.465, 11.232, 8.119], [-0.01, 5.606, 8.082], [-1.647, 8.396, 8.206], [-3.242, 11.224, 8.186], [0.007, 0.011, 8.19], [-4.854, 8.424, 9.955], [-1.715, 2.787, 10.049], [-0.06, 5.598, 10.024], [-6.403, 11.224, 10.097], [-3.202, 5.475, 10.061], [-1.663, 8.42, 10.276], [-3.256, 11.22, 10.201], [-8.014, 8.434, 10.192], [-0.023, 3.697, 10.596], [-3.252, 3.684, 10.722], [-4.795, 6.55, 10.627], [-6.398, 9.377, 10.734], [-3.323, 9.36, 10.763], [-1.642, 6.484, 10.759], [1.579, 6.508, 10.748], [-4.856, 12.2, 10.818], [-4.908, 9.553, 12.538], [-0.057, 3.541, 12.869], [-1.535, 6.02, 12.928], [-4.217, 6.928, 12.783], [1.267, 6.42, 12.959], [-5.363, 12.361, 13.051], [-3.258, 10.941, 14.241], [-6.914, 8.971, 14.264], [-3.084, 4.26, 14.715], [-0.44, 4.908, 15.41], [-4.403, 8.605, 15.318], [-1.875, 7.36, 15.395], [2.079, 3.714, 15.744], [-5.075, 6.699, 17.204], [-1.008, 2.579, 16.916], [-6.595, 9.571, 17.013], [-2.584, 5.316, 17.295], [-3.861, 9.758, 17.896], [0.214, 5.763, 17.967], [-4.746, 13.386, 19.015], [-0.737, 8.998, 18.793], [-5.198, 7.963, 19.761], [-1.157, 3.782, 19.439], [1.353, 2.378, 19.603], [-2.72, 6.533, 19.81]]}}], "notes_on_the_results": {"notes": ["the search could add or remove atoms at the chemical potentials given, as if from a reservoir, and the interface energy includes what that gained; had the two crystals been their only source, with pure elements left over, the same cells would give 1.20 J/m², or less if those elements reacted in turn"]}, "run_times": ["structure search with the learned potential PET-MAD, 2 runs (182 to 198 atoms): 764 to 1,075 s each on 16 vCPUs (AMD EPYC).", "r²SCAN relaxation in our DFT code, 2 runs (182 to 198 atoms): 234 to 572 s each on 16 vCPUs (Intel Xeon).", "r²SCAN single point in our DFT code (198 atoms): 467 s on 60 vCPUs (Intel Xeon).", "r²SCAN single point in our DFT code (182 atoms): 193 s on 16 vCPUs (Intel Xeon)."]}